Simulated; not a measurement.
{"formula": "FeAl3Si2", "space_group": "Pbcn", "property": "phonon spectrum", "method": {"name": "harmonic phonons by finite displacements in r²SCAN", "program": "The DFT code for the forces and phonopy 4.13 for the interpolation, with our own scripts for the force constants and sums", "known_error": "In our tests on crystals that r²SCAN makes metals without moments, the entropy at 298 K was typically 2% from the measured one and at worst 13% too low (13 crystals), the highest optical frequency at Γ, without any longitudinal shift, typically 4% and at worst 14% (14), and the zone's boundary wasn't tested."}, "notes": ["The force constants are from frozen waves at 8 distinct wavevectors, on a superlattice that is at least 12 Å across.", "The electrons are smeared by 0.15 eV, which weakens any anomaly that comes from the Fermi surface.", "The sums over the modes are given whether or not the crystal survives to each temperature, and leave out anharmonicity, thermal expansion and the electrons' part.", "The k-points can move a metal's low modes far: in our tests a denser mesh raised one by half in one metal, and made a large imaginary one real in another.", "An instability that the Fermi surface causes between the calculated wavevectors could be missed, as could a weak one to a uniform strain.", "The Debye temperature is that of a Debye spectrum with the same mean frequency, and can lie far from the usual one, which rests on the sound waves.", "The dispersion's lines are in the reciprocal axes of the conventional cell, and run from Γ up to the wave that doubles the primitive cell. A point with * is interpolated, which is least sure for the lowest branches, and can make a real mode imaginary.", "Wavevectors q are in the reciprocal axes of the conventional cell.", "The remaining notes are on the crystal's structure and ground state.", "r²SCAN puts the magnetic metals Cr, Fe and Co too low in energy beside many of their compounds, so one that has been made can seem unstable, most of all where that element is among its competing phases."], "values": {"has_imaginary_modes": false, "highest_frequency_cm-1": 490, "optical_frequencies_at_gamma_cm-1": [110, 113, 116, 118, 141, 142, 150, 167, 169, 175, 181, 182, 195, 198, 202, 202, 215, 219, 220, 232, 237, 240, 243, 248, 256, 258, 259, 259, 259, 266, 269, 271, 272, 276, 287, 289, 289, 293, 297, 301, 306, 307, 312, 325, 329, 329, 331, 333, 336, 339, 339, 344, 345, 346, 354, 354, 355, 358, 368, 370, 374, 377, 380, 380, 398, 433, 451, 464, 490], "frequencies_at_zone_boundary_cm-1": {"q = (0, 0, 1/2)": [76, 76, 77, 77, 134, 134, 137, 137, 139, 139, 154, 154, 156, 156, 178, 178, 215, 215, 222, 222, 226, 226, 233, 233, 237, 237, 248, 248, 253, 253, 260, 260, 266, 266, 273, 273, 277, 277, 284, 284, 299, 299, 302, 302, 311, 311, 315, 315, 329, 329, 332, 332, 340, 340, 354, 354, 357, 357, 360, 360, 362, 362, 372, 372, 381, 381, 382, 382, 451, 451, 473, 473], "q = (1/2, 0, 0)": [100, 100, 107, 107, 126, 126, 152, 152, 161, 161, 176, 176, 181, 181, 182, 182, 196, 196, 202, 202, 208, 208, 227, 227, 235, 235, 244, 244, 248, 248, 260, 260, 269, 269, 280, 280, 281, 281, 290, 290, 300, 300, 307, 307, 310, 310, 319, 319, 324, 324, 336, 336, 338, 338, 343, 343, 347, 347, 352, 352, 360, 360, 376, 376, 380, 380, 385, 385, 455, 455, 460, 460], "q = (0, 1/2, 0)": [103, 103, 116, 116, 119, 119, 143, 143, 163, 163, 169, 169, 179, 179, 187, 187, 188, 188, 216, 216, 218, 218, 230, 230, 232, 232, 235, 235, 260, 260, 265, 265, 275, 275, 277, 277, 277, 277, 287, 287, 300, 300, 305, 305, 312, 312, 317, 317, 321, 321, 325, 325, 340, 340, 350, 350, 350, 350, 352, 352, 363, 363, 370, 370, 376, 376, 384, 384, 457, 457, 459, 459], "q = (1/2, 1/2, 0)": [104, 104, 127, 127, 134, 134, 152, 152, 157, 157, 166, 166, 188, 188, 193, 193, 198, 198, 208, 208, 214, 214, 228, 228, 236, 236, 238, 238, 243, 243, 249, 249, 274, 274, 278, 278, 281, 281, 298, 298, 302, 302, 304, 304, 316, 316, 317, 317, 331, 331, 333, 333, 333, 333, 339, 339, 343, 343, 353, 353, 368, 368, 373, 373, 376, 376, 387, 387, 446, 446, 462, 462], "q = (0, 1/2, 1/2)": [120, 120, 120, 120, 135, 135, 135, 135, 156, 156, 156, 156, 183, 183, 183, 183, 203, 203, 203, 203, 225, 225, 225, 225, 247, 247, 247, 247, 253, 253, 253, 253, 264, 264, 264, 264, 294, 294, 294, 294, 305, 305, 305, 305, 314, 314, 314, 314, 326, 326, 326, 326, 334, 334, 334, 334, 354, 354, 354, 354, 369, 369, 369, 369, 381, 381, 381, 381, 459, 459, 459, 459], "q = (1/2, 0, 1/2)": [121, 121, 121, 121, 134, 134, 134, 134, 160, 160, 160, 160, 182, 182, 182, 182, 203, 203, 203, 203, 216, 216, 216, 216, 239, 239, 239, 239, 260, 260, 260, 260, 269, 269, 269, 269, 287, 287, 287, 287, 300, 300, 300, 300, 320, 320, 320, 320, 330, 330, 330, 330, 338, 338, 338, 338, 349, 349, 349, 349, 370, 370, 370, 370, 385, 385, 385, 385, 458, 458, 458, 458], "q = (1/2, 1/2, 1/2)": [133, 133, 133, 133, 143, 143, 143, 143, 159, 159, 159, 159, 190, 190, 190, 190, 199, 199, 199, 199, 215, 215, 215, 215, 236, 236, 236, 236, 260, 260, 260, 260, 274, 274, 274, 274, 297, 297, 297, 297, 300, 300, 300, 300, 313, 313, 313, 313, 322, 322, 322, 322, 338, 338, 338, 338, 357, 357, 357, 357, 364, 364, 364, 364, 385, 385, 385, 385, 455, 455, 455, 455]}, "dispersion_cm-1": {"(ζ, 0, 0)": {"ζ = 0": [0, 0, 0, 110, 113, 116, 118, 141, 142, 150, 167, 169, 175, 181, 182, 195, 198, 202, 202, 215, 219, 220, 232, 237, 240, 243, 248, 256, 258, 259, 259, 259, 266, 269, 271, 272, 276, 287, 289, 289, 293, 297, 301, 306, 307, 312, 325, 329, 329, 331, 333, 336, 339, 339, 344, 345, 346, 354, 354, 355, 358, 368, 370, 374, 377, 380, 380, 398, 433, 451, 464, 490], "ζ = 1/4*": [58, 61, 109, 113, 119, 132, 138, 139, 152, 153, 153, 159, 167, 171, 180, 197, 199, 201, 205, 214, 220, 220, 223, 232, 235, 243, 245, 247, 252, 256, 262, 263, 267, 269, 271, 282, 285, 287, 288, 292, 296, 302, 302, 309, 309, 312, 320, 324, 326, 326, 329, 329, 334, 334, 342, 342, 350, 350, 352, 359, 362, 369, 370, 372, 379, 380, 380, 394, 437, 454, 463, 479], "ζ = 1/2": [100, 100, 107, 107, 126, 126, 152, 152, 161, 161, 176, 176, 181, 181, 182, 182, 196, 196, 202, 202, 208, 208, 227, 227, 235, 235, 244, 244, 248, 248, 260, 260, 269, 269, 280, 280, 281, 281, 290, 290, 300, 300, 307, 307, 310, 310, 319, 319, 324, 324, 336, 336, 338, 338, 343, 343, 347, 347, 352, 352, 360, 360, 376, 376, 380, 380, 385, 385, 455, 455, 460, 460]}, "(0, ζ, 0)": {"ζ = 0": [0, 0, 0, 110, 113, 116, 118, 141, 142, 150, 167, 169, 175, 181, 182, 195, 198, 202, 202, 215, 219, 220, 232, 237, 240, 243, 248, 256, 258, 259, 259, 259, 266, 269, 271, 272, 276, 287, 289, 289, 293, 297, 301, 306, 307, 312, 325, 329, 329, 331, 333, 336, 339, 339, 344, 345, 346, 354, 354, 355, 358, 368, 370, 374, 377, 380, 380, 398, 433, 451, 464, 490], "ζ = 1/4*": [61, 63, 108, 116, 121, 128, 131, 136, 147, 147, 155, 159, 175, 178, 180, 189, 199, 203, 211, 217, 221, 222, 225, 232, 242, 244, 248, 250, 254, 260, 261, 264, 266, 268, 273, 275, 277, 283, 291, 293, 296, 299, 304, 305, 309, 311, 314, 320, 323, 328, 329, 333, 341, 342, 342, 346, 349, 351, 353, 358, 361, 366, 371, 374, 375, 376, 380, 392, 438, 454, 462, 480], "ζ = 1/2": [103, 103, 116, 116, 119, 119, 143, 143, 163, 163, 169, 169, 179, 179, 187, 187, 188, 188, 216, 216, 218, 218, 230, 230, 232, 232, 235, 235, 260, 260, 265, 265, 275, 275, 277, 277, 277, 277, 287, 287, 300, 300, 305, 305, 312, 312, 317, 317, 321, 321, 325, 325, 340, 340, 350, 350, 350, 350, 352, 352, 363, 363, 370, 370, 376, 376, 384, 384, 457, 457, 459, 459]}, "(0, 0, ζ)": {"ζ = 0": [0, 0, 0, 110, 113, 116, 118, 141, 142, 150, 167, 169, 175, 181, 182, 195, 198, 202, 202, 215, 219, 220, 232, 237, 240, 243, 248, 256, 258, 259, 259, 259, 266, 269, 271, 272, 276, 287, 289, 289, 293, 297, 301, 306, 307, 312, 325, 329, 329, 331, 333, 336, 339, 339, 344, 345, 346, 354, 354, 355, 358, 368, 370, 374, 377, 380, 380, 398, 433, 451, 464, 490], "ζ = 1/4*": [40, 40, 74, 102, 103, 122, 123, 140, 150, 153, 158, 158, 160, 170, 185, 195, 205, 207, 211, 215, 217, 229, 233, 236, 241, 241, 250, 251, 253, 258, 260, 261, 263, 269, 272, 273, 276, 278, 286, 291, 292, 296, 296, 306, 311, 313, 324, 325, 327, 333, 334, 335, 341, 341, 342, 343, 351, 356, 356, 358, 360, 366, 372, 376, 376, 378, 381, 391, 441, 453, 466, 485], "ζ = 1/2": [76, 76, 77, 77, 134, 134, 137, 137, 139, 139, 154, 154, 156, 156, 178, 178, 215, 215, 222, 222, 226, 226, 233, 233, 237, 237, 248, 248, 253, 253, 260, 260, 266, 266, 273, 273, 277, 277, 284, 284, 299, 299, 302, 302, 311, 311, 315, 315, 329, 329, 332, 332, 340, 340, 354, 354, 357, 357, 360, 360, 362, 362, 372, 372, 381, 381, 382, 382, 451, 451, 473, 473]}}, "density_of_states": {"bin_width_cm-1": 25, "percent_of_modes": [0, 0, 0, 1, 4, 6, 6, 6, 7, 9, 9, 9, 11, 11, 10, 6, 0, 1, 4, 0]}, "mean_frequency_cm-1": 273, "mean_frequency_by_element_cm-1": {"Fe": 264, "Al": 276, "Si": 272}, "debye_temperature_of_the_mean_frequency_K": 523, "widest_gap_cm-1": 35, "branch_groups": [{"branches": 68, "range_cm-1": [0, 398], "kinetic_energy_percent": {"Al": 48, "Si": 35, "Fe": 17}}, {"branches": 4, "range_cm-1": [433, 490], "kinetic_energy_percent": {"Al": 85}}], "zero_point_energy_meV_per_atom": 50.7, "vibrational_free_energy_meV_per_atom": {"50 K": 51, "100 K": 50, "200 K": 40, "298 K": 22, "600 K": -73, "1000 K": -257}, "vibrational_entropy_J_per_K_mol_atoms": {"50 K": 0.7, "100 K": 4.2, "200 K": 13.7, "298 K": 21.6, "600 K": 37.7, "1000 K": 50.1}, "isochoric_heat_capacity_J_per_K_mol_atoms": {"50 K": 2.1, "100 K": 9.0, "200 K": 18.1, "298 K": 21.4, "600 K": 24.0, "1000 K": 24.6}, "isochoric_specific_heat_at_298_K_J_per_g_K": 0.666, "mean_on_site_force_constant_N_per_m": {"Fe": 247, "Al": 138, "Si": 134}, "rms_displacement_along_one_axis_at_298_K_Å": {"Fe": 0.056, "Al": 0.081, "Si": 0.077}, "rms_displacement_along_one_axis_at_0_K_Å": {"Fe": 0.036, "Al": 0.052, "Si": 0.05}, "rms_displacement_by_axis_at_298_K_Å": {"Fe": {"a": 0.056, "b": 0.056, "c": 0.056}, "Al": {"a": 0.083, "b": 0.085, "c": 0.075}, "Si": {"a": 0.076, "b": 0.074, "c": 0.081}}}, "structure": {"cell": {"a": 6.022, "b": 6.025, "c": 9.408}, "sites": [["Fe", "4c", 0, 0.0118, 0.25], ["Al", "4a", 0, 0, 0], ["Al", "8d", 0.1397, 0.3675, 0.1366], ["Si", "8d", 0.1636, 0.3275, 0.8451]], "relaxed_in": "r²SCAN", "starting_structure": "a calculated one from the Materials Project"}, "ground_state": {"method": "r²SCAN", "program": "dft", "energy_above_hull_meV_per_atom": 16, "magnetic_order": "none"}, "notes_on_the_results": {"notes": ["The zone's boundary is listed only where a wave doubles the cell. The softest mode there has 40% of its kinetic energy on Al, 32% on Si and 27% on Fe, and moves the atoms mostly along a."]}, "run_times": {"this_property": ["r²SCAN single point, 89 runs: from 22 s (24 atoms, 256 k-points) to 6.5 min (48 atoms, 128 k-points) on 16 vCPUs, summing to 3.2 h.", "phonopy, phonon spectrum and thermal properties from given force constants (24 atoms): 3 s on 4 vCPUs (Intel Xeon).", "phonopy, phonon density of states from given force constants (24 atoms): 2 s on 4 vCPUs (Intel Xeon).", "phonopy, phonon dispersion from given force constants (24 atoms): 1 s on 4 vCPUs (Intel Xeon).", "Together these used 52 vCPU-hours."]}}